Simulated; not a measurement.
{"series": "recombinative desorption, as the reaction changes (crystal: Si; face: (001)-2×1; cover of the other sites: Cl; site: the two atoms of one dimer; site's atoms: Ge and Ge)", "what_changes": "the reaction", "about": "These values are gathered from the members' own records, and the series may have further members that aren't given here. A pair of members is compared in the methods that have both. The methods disagree on it if two put it in opposite orders, each by more than any stated margin, and it's otherwise too close to tell if one is within that margin. Signs are counted likewise. A percentage is null where the mean size is within the margin. Agreement between methods doesn't show that they're right.", "quantities": [{"quantity": "the barrier from the lowest earlier minimum on the surface to the saddle, in eV", "methods_and_checks": ["Plane-wave PAW DFT on slabs in the DFT code, with no zero-point terms. A learned potential proposed the structures, r²SCAN+rVV10 converged them, and any other method is a single point on those. This sort of step missed our check against measurements. Against 6 measured barriers to the desorption of H₂ from Si, Ge and diamond, and of HCl and HBr from Ge, with zero-point terms added and the lowest of our mechanisms for each, r²SCAN+rVV10 was off by 0.33 eV on average (15% of their mean size), and too high in 4. On the same structures the error was 0.34 eV (15%) in HSE06-D3(BJ), 0.43 eV (19%) in rev-vdW-DF2, 0.49 eV (21%) in RPBE. Of 8 differences over 0.3 eV between those cases, r²SCAN+rVV10 had the right sign in 8, and was off by 0.63 eV (39%) on average. Most of the references rest on desorption peaks with an assumed prefactor, and are uncertain by about 15%. The largest misses, on diamond, are each for one mechanism. RPBE has no dispersion term, so can put a state that dispersion binds, as it does a large adsorbed molecule, far too high. The methods' agreement is therefore also counted without it. A value “on a cluster” is a hybrid's on the slab, corrected to the named method on a cluster that is cut from it, and so isn't independent of that hybrid's."], "members": [{"member": "Cl* + H* → HCl(g), at the two atoms of one dimer (Ge–Cl and Ge–H)", "r²SCAN+rVV10": 1.73, "CCSD(T) on a cluster": 1.89, "HSE06-D3(BJ)": 1.71, "rev-vdW-DF2": 1.47, "RPBE": 1.48, "ωB97M-V": 1.92}, {"member": "H* + H* → H₂(g), at the two atoms of one dimer (Ge–H and Ge–H)", "r²SCAN+rVV10": 2.27, "CCSD(T) on a cluster": 2.53, "HSE06-D3(BJ)": 2.29, "rev-vdW-DF2": 2.03, "RPBE": 2.08, "ωB97M-V": 2.59}], "agreement": {"margin": 0.03, "all methods but CCSD(T) on a cluster and RPBE": {"on_each_member's_sign": {"agree": 2, "disagree": 0}, "on_each_pair's_order": {"agree": 1, "disagree": 0}}, "all methods": {"on_each_member's_sign": {"agree": 2, "disagree": 0}, "on_each_pair's_order": {"agree": 1, "disagree": 0}}, "HSE06-D3(BJ) against r²SCAN+rVV10": {"on_each_member's_sign": {"agree": 2, "disagree": 0}, "on_each_pair's_order": {"agree": 1, "disagree": 0}, "mean_difference": 0.0, "mean_absolute_difference_as_percent_of_the_mean_size": 1.0, "mean_absolute_difference_in_changes_between_members_as_percent_of_their_mean_size": 7.4}, "rev-vdW-DF2 against r²SCAN+rVV10": {"on_each_member's_sign": {"agree": 2, "disagree": 0}, "on_each_pair's_order": {"agree": 1, "disagree": 0}, "mean_difference": -0.25, "mean_absolute_difference_as_percent_of_the_mean_size": 12.5, "mean_absolute_difference_in_changes_between_members_as_percent_of_their_mean_size": 3.7}, "ωB97M-V against r²SCAN+rVV10": {"on_each_member's_sign": {"agree": 2, "disagree": 0}, "on_each_pair's_order": {"agree": 1, "disagree": 0}, "mean_difference": 0.255, "mean_absolute_difference_as_percent_of_the_mean_size": 12.7, "mean_absolute_difference_in_changes_between_members_as_percent_of_their_mean_size": 24.1}, "CCSD(T) on a cluster against r²SCAN+rVV10": {"on_each_member's_sign": {"agree": 2, "disagree": 0}, "on_each_pair's_order": {"agree": 1, "disagree": 0}, "mean_difference": 0.21, "mean_absolute_difference_as_percent_of_the_mean_size": 10.5, "mean_absolute_difference_in_changes_between_members_as_percent_of_their_mean_size": 18.5}, "RPBE against r²SCAN+rVV10": {"on_each_member's_sign": {"agree": 2, "disagree": 0}, "on_each_pair's_order": {"agree": 1, "disagree": 0}, "mean_difference": -0.22, "mean_absolute_difference_as_percent_of_the_mean_size": 11.0, "mean_absolute_difference_in_changes_between_members_as_percent_of_their_mean_size": 11.1}}}, {"quantity": "the largest rise on the whole way from the reactants to the products, any desorption included, in eV", "methods_and_checks": ["Plane-wave PAW DFT on slabs in the DFT code, with no zero-point terms. A learned potential proposed the structures, r²SCAN+rVV10 converged them, and any other method is a single point on those. This sort of step missed our check against measurements. Against 6 measured barriers to the desorption of H₂ from Si, Ge and diamond, and of HCl and HBr from Ge, with zero-point terms added and the lowest of our mechanisms for each, r²SCAN+rVV10 was off by 0.33 eV on average (15% of their mean size), and too high in 4. On the same structures the error was 0.34 eV (15%) in HSE06-D3(BJ), 0.43 eV (19%) in rev-vdW-DF2, 0.49 eV (21%) in RPBE. Of 8 differences over 0.3 eV between those cases, r²SCAN+rVV10 had the right sign in 8, and was off by 0.63 eV (39%) on average. Most of the references rest on desorption peaks with an assumed prefactor, and are uncertain by about 15%. The largest misses, on diamond, are each for one mechanism. RPBE has no dispersion term, so can put a state that dispersion binds, as it does a large adsorbed molecule, far too high. The methods' agreement is therefore also counted without it. A value “on a cluster” is a hybrid's on the slab, corrected to the named method on a cluster that is cut from it, and so isn't independent of that hybrid's."], "members": [{"member": "Cl* + H* → HCl(g), at the two atoms of one dimer (Ge–Cl and Ge–H)", "r²SCAN+rVV10": 2.11, "CCSD(T) on a cluster": 2.09, "HSE06-D3(BJ)": 2.07, "rev-vdW-DF2": 1.75, "RPBE": 1.48, "ωB97M-V": 2.17}, {"member": "H* + H* → H₂(g), at the two atoms of one dimer (Ge–H and Ge–H)", "r²SCAN+rVV10": 2.27, "CCSD(T) on a cluster": 2.53, "HSE06-D3(BJ)": 2.29, "rev-vdW-DF2": 2.03, "RPBE": 2.08, "ωB97M-V": 2.59}], "agreement": {"margin": 0.03, "all methods but CCSD(T) on a cluster and RPBE": {"on_each_member's_sign": {"agree": 2, "disagree": 0}, "on_each_pair's_order": {"agree": 1, "disagree": 0}}, "all methods": {"on_each_member's_sign": {"agree": 2, "disagree": 0}, "on_each_pair's_order": {"agree": 1, "disagree": 0}}, "HSE06-D3(BJ) against r²SCAN+rVV10": {"on_each_member's_sign": {"agree": 2, "disagree": 0}, "on_each_pair's_order": {"agree": 1, "disagree": 0}, "mean_difference": -0.01, "mean_absolute_difference_as_percent_of_the_mean_size": 1.4, "mean_absolute_difference_in_changes_between_members_as_percent_of_their_mean_size": 37.5}, "rev-vdW-DF2 against r²SCAN+rVV10": {"on_each_member's_sign": {"agree": 2, "disagree": 0}, "on_each_pair's_order": {"agree": 1, "disagree": 0}, "mean_difference": -0.3, "mean_absolute_difference_as_percent_of_the_mean_size": 13.7, "mean_absolute_difference_in_changes_between_members_as_percent_of_their_mean_size": 75.0}, "ωB97M-V against r²SCAN+rVV10": {"on_each_member's_sign": {"agree": 2, "disagree": 0}, "on_each_pair's_order": {"agree": 1, "disagree": 0}, "mean_difference": 0.19, "mean_absolute_difference_as_percent_of_the_mean_size": 8.7, "mean_absolute_difference_in_changes_between_members_as_percent_of_their_mean_size": 162.5}, "CCSD(T) on a cluster against r²SCAN+rVV10": {"on_each_member's_sign": {"agree": 2, "disagree": 0}, "on_each_pair's_order": {"agree": 1, "disagree": 0}, "mean_difference": 0.12, "mean_absolute_difference_as_percent_of_the_mean_size": 6.4, "mean_absolute_difference_in_changes_between_members_as_percent_of_their_mean_size": 175.0}, "RPBE against r²SCAN+rVV10": {"on_each_member's_sign": {"agree": 2, "disagree": 0}, "on_each_pair's_order": {"agree": 1, "disagree": 0}, "mean_difference": -0.41, "mean_absolute_difference_as_percent_of_the_mean_size": 18.7, "mean_absolute_difference_in_changes_between_members_as_percent_of_their_mean_size": 275.0}}}, {"quantity": "the reaction energy, in eV", "methods_and_checks": ["Plane-wave PAW DFT on slabs in the DFT code, with no zero-point terms. A learned potential proposed the structures, r²SCAN+rVV10 converged them, and any other method is a single point on those. This sort of step missed our check against measurements. Against 6 measured barriers to the desorption of H₂ from Si, Ge and diamond, and of HCl and HBr from Ge, with zero-point terms added and the lowest of our mechanisms for each, r²SCAN+rVV10 was off by 0.33 eV on average (15% of their mean size), and too high in 4. On the same structures the error was 0.34 eV (15%) in HSE06-D3(BJ), 0.43 eV (19%) in rev-vdW-DF2, 0.49 eV (21%) in RPBE. Of 8 differences over 0.3 eV between those cases, r²SCAN+rVV10 had the right sign in 8, and was off by 0.63 eV (39%) on average. Most of the references rest on desorption peaks with an assumed prefactor, and are uncertain by about 15%. The largest misses, on diamond, are each for one mechanism. RPBE has no dispersion term, so can put a state that dispersion binds, as it does a large adsorbed molecule, far too high. The methods' agreement is therefore also counted without it. A value “on a cluster” is a hybrid's on the slab, corrected to the named method on a cluster that is cut from it, and so isn't independent of that hybrid's."], "members": [{"member": "Cl* + H* → HCl(g), at the two atoms of one dimer (Ge–Cl and Ge–H)", "r²SCAN+rVV10": 2.11, "CCSD(T) on a cluster": 2.09, "HSE06-D3(BJ)": 2.07, "rev-vdW-DF2": 1.75, "RPBE": 1.35, "ωB97M-V": 2.17}, {"member": "H* + H* → H₂(g), at the two atoms of one dimer (Ge–H and Ge–H)", "r²SCAN+rVV10": 1.56, "CCSD(T) on a cluster": 1.63, "HSE06-D3(BJ)": 1.55, "rev-vdW-DF2": 1.18, "RPBE": 1.02, "ωB97M-V": 1.7}], "agreement": {"margin": 0.03, "all methods but CCSD(T) on a cluster and RPBE": {"on_each_member's_sign": {"agree": 2, "disagree": 0}, "on_each_pair's_order": {"agree": 1, "disagree": 0}}, "all methods": {"on_each_member's_sign": {"agree": 2, "disagree": 0}, "on_each_pair's_order": {"agree": 1, "disagree": 0}}, "HSE06-D3(BJ) against r²SCAN+rVV10": {"on_each_member's_sign": {"agree": 2, "disagree": 0}, "on_each_pair's_order": {"agree": 1, "disagree": 0}, "mean_difference": -0.025, "mean_absolute_difference_as_percent_of_the_mean_size": 1.4, "mean_absolute_difference_in_changes_between_members_as_percent_of_their_mean_size": 5.5}, "rev-vdW-DF2 against r²SCAN+rVV10": {"on_each_member's_sign": {"agree": 2, "disagree": 0}, "on_each_pair's_order": {"agree": 1, "disagree": 0}, "mean_difference": -0.37, "mean_absolute_difference_as_percent_of_the_mean_size": 20.2, "mean_absolute_difference_in_changes_between_members_as_percent_of_their_mean_size": 3.6}, "ωB97M-V against r²SCAN+rVV10": {"on_each_member's_sign": {"agree": 2, "disagree": 0}, "on_each_pair's_order": {"agree": 1, "disagree": 0}, "mean_difference": 0.1, "mean_absolute_difference_as_percent_of_the_mean_size": 5.4, "mean_absolute_difference_in_changes_between_members_as_percent_of_their_mean_size": 14.5}, "CCSD(T) on a cluster against r²SCAN+rVV10": {"on_each_member's_sign": {"agree": 2, "disagree": 0}, "on_each_pair's_order": {"agree": 1, "disagree": 0}, "mean_difference": 0.025, "mean_absolute_difference_as_percent_of_the_mean_size": 2.5, "mean_absolute_difference_in_changes_between_members_as_percent_of_their_mean_size": 16.4}, "RPBE against r²SCAN+rVV10": {"on_each_member's_sign": {"agree": 2, "disagree": 0}, "on_each_pair's_order": {"agree": 1, "disagree": 0}, "mean_difference": -0.65, "mean_absolute_difference_as_percent_of_the_mean_size": 35.4, "mean_absolute_difference_in_changes_between_members_as_percent_of_their_mean_size": 40.0}}}]}